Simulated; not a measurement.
{"formula": "La6PtTe5", "space_group": "C2/m", "property": "electric field gradients and quadrupole couplings", "method": {"name": "r²SCAN+rVV10", "program": "dft", "known_error": "These runs use's own PAW data, which differ from the ground state's."}, "notes": ["The gradients are for atoms at rest. Vzz is the tensor's principal value of largest size. A coupling is the size of eQVzz/h, for the isotope's tabulated quadrupole moment Q (Stone, IAEA, INDC(NDS)-0833, 2021). A site's number counts its element's sites in the structure's order.", "Spin–orbit coupling is left out, which can move the gradients at and beside Pt and Te. In our tests it moved some heavy elements' by next to nothing, and Bi's in Bi₂Se₃ by over half.", "We haven't compared a gradient at Pt with measurement, so the known error doesn't cover it."], "caution": "Some of these results are doubtful; see the notes after them.", "values": {"sites": {"La1": {"Vzz_1e21_V_per_m2": -4.77, "asymmetry": 0.04, "isotope": "139La", "quadrupole_coupling_size_MHz": 23.8, "highest_NQR_line_MHz": 5.09}, "La2": {"Vzz_1e21_V_per_m2": -3.03, "asymmetry": 0.12, "isotope": "139La", "quadrupole_coupling_size_MHz": 15.1, "highest_NQR_line_MHz": 3.22}, "Pt": {"Vzz_1e21_V_per_m2": -18.4, "asymmetry": 0.29, "Vzz_axis": "towards a neighbouring La"}, "Te1": {"Vzz_1e21_V_per_m2": 8.71, "asymmetry": 0.01}, "Te2": {"Vzz_1e21_V_per_m2": 0.67, "asymmetry": 0.84}, "Te3": {"Vzz_1e21_V_per_m2": -4.42, "asymmetry": 0.12}}}, "structure": {"cell": {"a": 7.897, "b": 13.578, "c": 7.853, "beta": 109.68}, "sites": [["La", "4i", 0.2309, 0, 0.7563], ["La", "8j", 0.2303, 0.1543, 0.2316], ["Pt", "2a", 0, 0, 0], ["Te", "2d", 0, 0.5, 0.5], ["Te", "4g", 0, 0.3354, 0], ["Te", "4h", 0, 0.1788, 0.5]], "relaxed_in": "r²SCAN+rVV10", "starting_structure": "a calculated one from the Alexandria database"}, "ground_state": {"method": "r²SCAN+rVV10", "program": "dft", "energy_above_hull_meV_per_atom": 0, "magnetic_order": "none"}, "notes_on_the_results": {"notes": ["By Löwdin's projections in the DFT code, Pt's d orbitals hold 8.88 electrons, and dxy + dx²−y² − (dxz + dyz)/2 − dz² is −0.02, with z along the axis of Vzz. These counts move charge from anions to cations, so they compare only between sites with like neighbours, and to about 0.03 electron. A positive imbalance makes Vzz more positive, but uneven p orbitals, which aren't counted, often outweigh it.", "The gradient at Pt is what is left of large parts that cancel.", "At La1, La2, Te1, Te2 and Te3, a coarser mesh of k-points may change the gradient by up to a quarter, or by 0.04 × 10²¹ V/m² where it is small.", "Where the asymmetry is near 1, Vzz's sign and axis say little."]}, "run_times": {"this_property": ["r²SCAN+rVV10 single point with electric field gradients (12 atoms, 8×8×8 k-mesh): 43 s on 16 vCPUs (Intel Xeon).", "r²SCAN+rVV10 single point with electric field gradients on a coarser k-mesh as a check (12 atoms, 294 k-points): 2.3 min on 4 vCPUs (Intel Xeon).", "r²SCAN+rVV10 single point (12 atoms, 294 k-points): 40 s on 16 vCPUs (AMD EPYC).", "Together these used 31 vCPU-minutes."]}}